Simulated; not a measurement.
{"formula": "Mo2FeNi6", "space_group": "C2/m", "property": "plasma frequency and Fermi velocity", "method": {"name": "r²SCAN", "program": "The DFT code and BoltzTraP2 26.3.1", "known_error": "In our tests on 28 metals, its plasma frequencies missed the measured ones by 13% in the median and were mostly too high, most of all in the magnets Fe and FeSn, at 1.7 and 2.6 times the measured."}, "notes": ["BoltzTraP2 interpolated the bands from 5968 irreducible k-points. The sums over the Fermi surface are at 300 K, without spin–orbit coupling. The plasma frequency is Drude's, unscreened. All electrons are taken to have one mean free path λ, which isn't calculated. Correlations that make electrons heavier are left out.", "These are the figures of the magnetic order that is given, and can change much with that order.", "The remaining notes are on the crystal's structure and ground state.", "r²SCAN puts the magnetic metals Cr, Fe and Co too low in energy beside many of their compounds, so one that has been made can seem unstable, most of all where that element is among its competing phases.", "r²SCAN can give a metal moments that are too large, or that the real one lacks, and can choose the wrong order."], "structure": {"cell": {"a": 10.81, "b": 3.599, "c": 5.68, "beta": 108.52}, "sites": [["Mo", "4i", 0.4395, 0, 0.6702], ["Fe", "2a", 0, 0, 0], ["Ni", "4i", 0.1119, 0, 0.6695], ["Ni", "4i", 0.2236, 0, 0.3304], ["Ni", "4i", 0.3322, 0, 0.0021]], "relaxed_in": "r²SCAN", "starting_structure": "a calculated one from the Alexandria database"}, "values": {"plasma_frequency_eV": 2.24, "rms_fermi_velocity_1e5_m_per_s": 1.43, "resistivity_times_mean_free_path_1e-16_ohm_m2": 15.5, "lowest_plasma_frequency_eV": 1.9, "highest_plasma_frequency_eV": 2.55, "resistivity_times_mean_free_path_along_best_axis_1e-16_ohm_m2": 12.0, "resistivity_times_mean_free_path_along_worst_axis_1e-16_ohm_m2": 21.7}, "ground_state": {"method": "r²SCAN", "program": "dft", "energy_above_hull_meV_per_atom": 143, "magnetic_order": "antiferromagnetic"}, "notes_on_the_results": {"notes": ["The plasma frequency is 2.55 eV along b, 2.23 at 22° from c and 1.90 at 9° from [101], with a root mean square of 2.24. On their own k-mesh, these sums have 1.10 states per eV and atom at the Fermi level.", "The resistivity times λ is 12.0 × 10⁻¹⁶ Ω m² along b, 15.5 at 16° from c and 21.7 at 16° from the normal to the bc plane, with a harmonic mean of 15.5."]}, "run_times": {"this_property": ["r²SCAN single point with band energies, 44 runs (18 atoms, 450 k-points, spin-polarised): from 46 s (bands at 145 k-points) to 1.9 min (bands at 160 k-points) on 16 vCPUs, summing to 51 min.", "BoltzTraP2, band interpolation and Boltzmann transport, 4 runs (18 atoms, 30 bands): from 6 s (125 irreducible k-points) to 28 s (2,017 irreducible k-points) on 4 vCPUs (AMD EPYC), summing to 50 s.", "BoltzTraP2, band interpolation and Boltzmann transport (18 atoms, 30 bands, 5,968 irreducible k-points): 99 s on 32 vCPUs (Intel Xeon).", "Together these used 14 vCPU-hours."]}}